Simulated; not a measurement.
{"property": "capture of carriers at a defect's level", "host": "4H-SiC", "formula": "SiC", "space_group": "P6_3mc", "defect": "vanadium (V, which isn't a vacancy) on a site of Si next to an interstitial C", "symbol": "V_Si–C_i", "level": "(+3/+2)", "lies_on": "the quasi-cubic site of Si", "series": ["Capture at the levels of V_Si–C_i in 4H-SiC", "Capture at the (+3/+2) level of V_Si in 4H-SiC, alone and with a neighbouring defect", "Capture at the (+3/+2) level of C_i in 4H-SiC, alone and with a neighbouring defect"], "method": "Every value is calculated by DFT, and not measured, in our plane-wave PAW DFT code. Each is under its method's name: the screened hybrid HSE06; DD-r²SCAN, which is r²SCAN with a share of 1/ε∞ = 0.151 of unscreened exact exchange; the middle-range hybrid HISS; or plain r²SCAN, whose gap is too narrow. The cell has 160 sites, on r²SCAN's lattice, with a shifted 2×2×2 k-mesh and smooth cutoffs centred on 390 eV (HSE06, DD-r²SCAN, HISS and r²SCAN). Each charge's start came from a search of many sites, shapes and spins in r²SCAN and HSE06, on an earlier build. HSE06 relaxed those starts. To find two states that a downhill path joins, one charge's structure is then given the other charge and relaxed. Each method relaxed both states at those spins, and followed each along the line through the minima, with closed shells kept unpolarised. Lower electronic states were searched for at both minima's structures, and not at the other points. The points take a looser SCF tolerance than the default, which moved a test's energy by under 0.2 meV. Where the carrier leaves its orbital on the defect, the difference of the two curves is extended as a straight line. Levels have Kumagai and Oba's correction (Phys. Rev. B 89, 195205), and count from that method's own band edges. The ions beyond the cell are added, as a second vibration that a point charge displaces, to the relaxation energies, Huang–Rhys factors, light, barriers and cross-sections. Cross-sections follow Alkauskas, Yan and Van de Walle (Phys. Rev. B 90, 075202), on each method's anharmonic curves. All take HSE06's electron–phonon coupling with the bands within 26 meV of the edge, uncorrected for the cell's charge, and a point charge's Sommerfeld factor at HSE06's harmonic mean mass. That analysis is by our own code. There is no spin–orbit coupling, dispersion term, vibrational entropy or narrowing of the gap by vibrations.", "lab_check": {"result": "This kind missed most of the marks that were set before it was compared with measurements. Only its levels passed. The figures are HSE06's, mostly for Si, Ge and GaN, and no gate oxide or silicon nitride was checked.", "levels": "Passed in HSE06 and DD-r²SCAN, and missed in the other two. 55 of 57 were found, and missed by 0.13 eV on average (10% of the gap), and by up to 0.67. DD-r²SCAN's missed by 0.13, HISS's by 0.18 and r²SCAN's by 0.28. Differences within a host missed by 0.14 eV, which is 90% of their mean size, though those over 0.2 eV had the right sign in 93% of pairs. The only three in oxides (Ga₂O₃ and ZnO) were all about 0.4 eV too shallow (34 to 71% of their depth). HSE06's gaps of GaN and AlN are 8% too narrow, and the other hybrids' 5 to 16% too wide. Oxides' gaps may be further off.", "relaxation_energies": "Missed. 20 were too large by 0.17 eV on average (53% of the measured mean), as an offset and not a factor, and the other hybrids' were larger still. In GaN about 0.07 eV of that comes from how the measured ones are defined. Changes within a host were good to 28%, and those over 0.1 eV had the right sign in 96% of pairs. Ten phonon energies were 37% too low, largely as they leave out the ions beyond the cell.", "light": "Missed. All 16 energies were too low, by 0.45 eV on average (17%; DD-r²SCAN's missed by 12% and HISS's by 11%) and by up to 1.3 in ZnO, though changes over 0.2 eV within a host all had the right sign. Ten widths in GaN were within 11% on average, but their order was unreliable.", "cross_sections": "Missed badly. 30 of 44 got a value. The 16 that release under three times their relaxation energy were off by a median factor of 10, and by up to 10⁵. The other 14 were off by a median factor of about 6,000, and by up to 10¹⁰ or more, nearly all too low, as were all 7 at attractive centres.", "barriers": "Missed. The cross-sections' own had a value for only 11, which missed by 0.02 eV on average, or as much as their size. Of the 16 classical barriers on the curves, 8 were under 0.1 eV, and the rest were 0.12 to 2.3 eV. So a high barrier or a small cross-section here doesn't show that the real capture is slow."}, "known_error": "A random sample, of 69 levels of 25 defects, was repeated in HSE06 in a cell about twice as large, at one k-point. In gaps over 2 eV the levels moved by 0.3% of the gap on average, the relaxation energies by 1.5% of their mean and the barriers by 5% of theirs. In narrower gaps those were 1.3%, 7% and 27%, the last mostly in a few cases. Cross-sections typically moved under twofold, but at worst by over 10⁵ (in Ge). By the later, fuller set of those repeats, about one in nine distances between the minima, and one in seven Huang–Rhys factors, moved by 10% or more. Searching 26 crossings in all coordinates changed their barriers by about 20% of their mean, and lowered 5 by over 0.1 eV. In a small cell, VASP's HSE06 repeated 172 sums of the two relaxation energies to 0.3% of their mean in the wider gaps, and to 0.5% in the narrower. In one more it ended in another electronic state, and was 55% higher. A barrier that rests on an extended curve is rough. Searching 61 defects again, with three times the random moves, found a lower state at 7 of their 183 stable charges (4%).", "definitions": "Q is the mass-weighted distance along the straight line from the higher charge's minimum (x = 0) to the lower's (x = 1). A charge's relaxation energy is its energy at the other's structure above its own minimum. Its phonon energy is from the cell's curvature along Q about that minimum, and its Huang–Rhys factor counts the phonons in its relaxation. A barrier on the curves is the least classical energy at which the two states meet, with the carrier at its band's edge. Tunnelling or a crossing off the line can make a real activation energy far lower, and a repulsive centre's field adds to it. Marcus's is (released − λ)²/4λ, for the mean relaxation energy λ, where the two are within twofold. A capture is inverted if it releases more than the final charge's relaxation energy. Light's energies are vertical ones, between the level and that band's edge. They're given where they lie in the gap and both charges keep the carrier on the defect, and don't show that it glows. A width is at half height, for a Gaussian. It takes one vibration along the line for all those in the cell, and so is narrower than they would give wherever soft and stiff ones both take part. A cross-section is for direct capture by many phonons alone, into one final structure, and is the coefficient over √(3kT/m), with the density-of-states mass. It leaves out capture through excited or hydrogen-like states, other vibrations, Auger capture and light, so a real one can be far larger. The carrier is taken to be in its band, though many oxides trap holes by themselves. A host's atom between the sites, with an empty site beside it, has sometimes just swung aside by about 1 Å, with its bonds whole. A small v is a vacancy.", "notes_with_values_in_HSE06_unless_they_name_another_method": ["Some of these results are doubtful; see the notes after them."], "band_gap_eV": {"HSE06": 3.14, "DD-r²SCAN": 3.5, "HISS": 3.68, "r²SCAN": 2.61}, "level_above_valence_band_eV": {"HSE06": 0.34, "DD-r²SCAN": 0.44, "HISS": 0.48, "r²SCAN": 0.02}, "distance_between_the_minima_u½Å": {"HSE06": 0.9, "DD-r²SCAN": 0.92, "HISS": 0.9, "r²SCAN": 0.89}, "longest_move_of_an_atom_Å": {"HSE06": 0.1, "DD-r²SCAN": 0.1, "HISS": 0.09, "r²SCAN": 0.1}, "part_of_each_relaxation_energy_from_ions_beyond_the_cell_eV": 0.09, "states": [{"charge": 3, "net_spin_μB": 0, "structure_in_HSE06": "One V lies between the sites, with 5 C at 1.85 to 2.08 Å and 3 Si at 2.45 to 2.56 Å. One C lies 0.86 Å from a 4-fold site of Si, with 2 C at 1.40 Å and 1 V at 1.85 Å. Those two atoms are 1.85 Å apart.", "relaxation_energy_eV": {"HSE06": 0.43, "DD-r²SCAN": 0.44, "HISS": 0.46, "r²SCAN": 0.38}, "phonon_energy_meV": {"HSE06": 60, "DD-r²SCAN": 59, "HISS": 62, "r²SCAN": 56}, "Huang_Rhys_factor": {"HSE06": 6.5, "DD-r²SCAN": 6.8, "HISS": 6.8, "r²SCAN": 6.0}}, {"charge": 2, "net_spin_μB": 1, "structure_in_HSE06": "One V lies between the sites, with 5 C at 1.77 to 2.13 Å and 3 Si at 2.47 to 2.56 Å. One C lies 0.84 Å from a 4-fold site of Si, with 2 C at 1.44 to 1.46 Å and 1 V at 1.77 Å. Those two atoms are 1.77 Å apart.", "relaxation_energy_eV": {"HSE06": 0.43, "DD-r²SCAN": 0.44, "HISS": 0.47, "r²SCAN": 0.4}, "phonon_energy_meV": {"HSE06": 62, "DD-r²SCAN": 61, "HISS": 63, "r²SCAN": 58}, "Huang_Rhys_factor": {"HSE06": 6.3, "DD-r²SCAN": 6.6, "HISS": 6.7, "r²SCAN": 6.0}}], "electron_capture": {"reaction": "V_Si–C_i(+3) + e⁻ → V_Si–C_i(+2)", "centre": "attractive", "energy_released_eV": {"HSE06": 2.8, "DD-r²SCAN": 3.06, "HISS": 3.2, "r²SCAN": 2.59}, "barrier_rests_on_an_extended_curve_in": "HSE06, DD-r²SCAN, HISS and r²SCAN", "barrier_on_the_curves_eV": {"HSE06": "over 2.5", "DD-r²SCAN": "over 2.5", "HISS": "over 2.5", "r²SCAN": "over 2.5"}, "Marcus's_barrier_eV": {"HSE06": "over 2.5", "DD-r²SCAN": "over 2.5", "HISS": "over 2.5", "r²SCAN": "over 2.5"}, "emitted_light_eV": {"HSE06": 2.37, "DD-r²SCAN": 2.62, "HISS": 2.73, "r²SCAN": 2.19}, "its_width_at_0_K_eV": {"HSE06": 0.41, "DD-r²SCAN": 0.41, "HISS": 0.43, "r²SCAN": 0.39}, "absorbed_light_that_frees_the_carrier_eV": {"HISS": 3.66}, "doubts_on_the_cross_section": "In HSE06 the capture releases over three times its relaxation energy, where one vibration gives far too little, and other routes usually take over. An attractive centre often captures much faster through its hydrogen-like states.", "direct_multiphonon_cross_section_at_300_K_cm²": {"HSE06": "under 1e-24", "DD-r²SCAN": "under 1e-24", "HISS": "under 1e-24", "r²SCAN": "under 1e-24"}, "in_HSE06": {"coupling_eV_per_u½Å": 0.042, "coupling_taken_at": "V_Si–C_i(+2)", "Sommerfeld_factor_at_300_K": 28.0}}, "hole_capture": {"reaction": "V_Si–C_i(+2) + h⁺ → V_Si–C_i(+3)", "centre": "repulsive", "energy_released_eV": {"HSE06": 0.34, "DD-r²SCAN": 0.44, "HISS": 0.48, "r²SCAN": 0.02}, "barrier_on_the_curves_eV": {"HSE06": 0.01, "DD-r²SCAN": 0.0, "HISS": 0.0, "r²SCAN": 0.09}, "Marcus's_barrier_eV": {"HSE06": 0.01, "DD-r²SCAN": 0.0, "HISS": 0.0, "r²SCAN": 0.09}, "absorbed_light_that_frees_the_carrier_eV": {"HSE06": 0.77, "DD-r²SCAN": 0.88, "HISS": 0.95, "r²SCAN": 0.42}, "doubts_on_the_cross_section": "A point charge overstates the repulsion of so heavy or weakly screened a carrier.", "direct_multiphonon_cross_section_at_300_K_cm²": {"HSE06": 1.7e-19, "DD-r²SCAN": 2.3e-19, "HISS": 2.2e-19, "r²SCAN": 6.7e-21}, "its_range_among_the_hybrids_in_decades": 0.1, "in_HSE06": {"coupling_eV_per_u½Å": 0.058, "coupling_taken_at": "V_Si–C_i(+3)", "Sommerfeld_factor_at_300_K": 2.2e-05, "coefficient_at_300_K_cm³_per_s": 1.6e-12, "cross_section_cm²": {"150 K": 7.1e-21, "450 K": 7e-19}, "its_activation_energy_near_300_K_eV": 0.1}}, "agreement_between_methods": {"the_level_lies": {"in the gap's lower half": "HSE06, DD-r²SCAN, HISS and r²SCAN"}, "the_lower_barrier_on_the_curves_is": {"the hole's": "HSE06, DD-r²SCAN, HISS and r²SCAN"}, "the_electron's_capture_is": {"inverted": "HSE06, DD-r²SCAN, HISS and r²SCAN"}, "the_hole's_capture_is": {"not inverted": "HSE06, DD-r²SCAN and r²SCAN", "inverted": "HISS"}, "range_of_λ_among_the_hybrids_as_percent_of_its_mean": 7}, "atoms_in_HSE06": {"orbital_that_takes_the_carrier": "By Löwdin's projections at x = 0.5 and one k-point, which can make like atoms differ, it has 38% on V1 (mostly d), 13% on C1 (mostly p) and 6% on C2 (mostly p), and 4% on the half of the atoms that is furthest from the defect.", "bonds_and_near_distances_that_change_most_Å_from_+3_to_+2": ["Si3–C2 2.307 → 2.172", "V1–C1 1.848 → 1.774", "C2–C1 1.403 → 1.457", "Si2–C4 1.954 → 1.908", "Si1–C5 1.952 → 1.906", "Si4–C2 1.964 → 1.918"], "columns": "atom | place at x = 0, in Å from the defect's middle | move to x = 1, in Å | moments at x = 0 and 1, in μB | Bader charges likewise", "nearest_atoms": ["V1 | -0.38 0.22 -0.82 | -0.01 0.00 0.05 | 0.00 0.42 | 1.56 1.53", "C1 | 0.38 -0.22 0.82 | 0.01 -0.01 -0.05 | 0.00 0.15 | -0.33 -0.37", "C2 | 1.31 -0.76 -0.08 | 0.07 -0.04 -0.06 | 0.00 0.07 | -1.56 -1.79", "C3 | -0.04 0.02 2.14 | 0.02 -0.01 -0.01 | 0.00 0.04 | -1.71 -1.82", "C4 | -1.86 -0.84 -0.48 | -0.05 -0.03 -0.01 | 0.00 0.03 | -2.31 -2.44", "C5 | -0.20 2.03 -0.48 | 0.00 0.06 -0.01 | 0.00 0.03 | -2.31 -2.44", "C6 | -0.22 0.13 -2.87 | 0.01 0.00 0.03 | 0.00 0.00 | -2.70 -2.70", "Si1 | -0.19 2.06 -2.43 | 0.00 0.01 0.03 | 0.00 0.01 | 2.80 2.81", "Si2 | -1.88 -0.86 -2.43 | -0.01 0.00 0.03 | 0.00 0.01 | 2.80 2.81", "Si3 | 1.38 -0.79 -2.38 | 0.01 -0.01 0.07 | 0.00 0.01 | 2.68 2.73", "Si4 | 3.02 0.14 0.30 | -0.01 -0.01 -0.02 | 0.00 0.03 | 2.85 2.86"]}, "curves_in_HSE06": {"columns": "x | Q in u½Å | the cell's energy in eV above its own minimum, of V_Si–C_i(+3) | of V_Si–C_i(+2). Brackets mark a point that the curve leaves out, as one charge's electrons are changing their state there or before it, and a dash one that wasn't obtained.", "points": ["-2.86 | -2.56 | 2.592 | –", "-2.07 | -1.86 | 1.390 | –", "-1.34 | -1.20 | 0.593 | (1.618)", "-0.64 | -0.57 | 0.137 | 0.887", "0.00 | 0.00 | 0.000 | 0.345", "0.25 | 0.22 | 0.021 | 0.197", "0.50 | 0.45 | 0.086 | 0.089", "0.75 | 0.67 | 0.194 | 0.022", "1.00 | 0.90 | 0.346 | 0.000", "1.62 | 1.46 | 0.912 | 0.147", "2.26 | 2.02 | 1.737 | 0.609", "2.89 | 2.59 | (2.735) | 1.406", "3.55 | 3.18 | (3.810) | 2.580"]}, "host_crystal": {"primitive_cell_Å": ["3.0779 0.0000 0.0000", "-1.5390 2.6655 0.0000", "0.0000 0.0000 10.0772"], "supercell_matrix": [[0, 4, 0], [2, -1, -1], [-5, -2, 0]], "nearest_image_Å": 12.3, "means_over_directions_in_r²SCAN": {"optical_permittivity": 6.64, "static_permittivity": 10.0, "mean_longitudinal_optical_phonon_meV": 121}, "masses_of_one_band_and_valley_in_HSE06": {"electron": {"density_of_states": 0.35, "harmonic_mean": 0.34}, "hole": {"density_of_states": 1.6, "harmonic_mean": 0.68}}}, "notes_on_the_results": {"notes_with_values_in_HSE06_unless_they_name_another_method": ["In V_Si–C_i(+3), V has left its site.", "In V_Si–C_i(+2), V has left its site."]}, "run_times": ["HSE06 relaxation and search for lower electronic states in our DFT code, 3 runs (161 atoms): 22 to 28 s each on one H100.", "HSE06 in our DFT code: both charges' relaxations, the points of both curves, and the searches for lower electronic states (161 atoms): 177 s on one H100.", "HSE06 relaxation of the perfect supercell, and band edges in the primitive cell, in our DFT code (160 atoms): 12 s on one H200.", "HSE06 electron–phonon couplings with the band edges in our DFT code (161 atoms): 103 s on one H100.", "DD-r²SCAN in our DFT code: both charges' relaxations, the points of both curves, and the searches for lower electronic states (161 atoms): 251 s on one H100.", "DD-r²SCAN relaxation of the perfect supercell, and band edges in the primitive cell, in our DFT code (160 atoms): 15 s on one H100.", "HISS in our DFT code: both charges' relaxations, the points of both curves, and the searches for lower electronic states (161 atoms): 265 s on one H100.", "HISS relaxation of the perfect supercell, and band edges in the primitive cell, in our DFT code (160 atoms): 33 s on one H200.", "r²SCAN in our DFT code: both charges' relaxations, the points of both curves, and the searches for lower electronic states (161 atoms): 896 s on 32 vCPUs (Intel Xeon 6975P-C).", "r²SCAN relaxation of the perfect supercell, and band edges in the primitive cell, in our DFT code (160 atoms): 17 s on 32 vCPUs (AMD EPYC)."]}